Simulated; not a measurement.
{"formula": "Cs3CuCl5", "space_group": "Ibam", "property": "refractive index and optical absorption", "method": {"name": "r²SCAN+rVV10 by independent particles, moved to HSE06's gap, without excitons, local fields, phonons or spin–orbit coupling", "program": "dft", "known_error": "We have no test on magnets, and in our tests on 54 other crystals with direct gaps over 1.2 eV, it missed the refractive index measured below the gap by 3% on average."}, "notes": ["The onsets share the error of HSE06's gap. In our tests on 44 magnetic insulators of 3d metals, HSE06 missed the measured gap, mostly an edge of absorption, by 0.7 eV on average, and was usually too wide.", "The remaining notes are on the crystal's structure and ground state.", "Without a U, the gap in r²SCAN+rVV10 of a compound with moments on an open d shell can be several times too narrow.", "r²SCAN+rVV10 can choose the wrong magnetic order, or give one to a crystal that really has none."], "caution": "Some of these results are doubtful; see the notes after them.", "values": {"refractive_index_at_long_wavelengths": 1.67, "electronic_permittivity": 2.78, "refractive_index_at_589_nm": 1.74, "refractive_index_at_589_nm_by_polarisation": {"along a": 1.71, "along b": 1.74, "along c": 1.78}, "birefringence_at_long_wavelengths": 0.034, "birefringence_at_589_nm": 0.064, "abbe_number": null, "onset_of_direct_absorption_at_1_per_μm_eV": 2.34, "onset_above_band_gap_eV": 0.05, "onset_of_direct_absorption_at_10_per_μm_eV": 3.57, "direct_absorption_at_589_nm_per_μm": 0, "efficiency_of_an_ideal_solar_cell_0.5_μm_thick_by_direct_absorption_percent": 12.7}, "structure": {"cell": {"a": 8.971, "b": 9.137, "c": 14.613}, "sites": [["Cs", "4a", 0, 0, 0.25], ["Cs", "8j", 0.1674, 0.3391, 0], ["Cu", "4b", 0.5, 0, 0.25], ["Cl", "4c", 0, 0, 0], ["Cl", "16k", 0.1216, 0.349, 0.3446]], "relaxed_in": "r²SCAN+rVV10", "starting_structure": "a calculated one from the Alexandria database"}, "ground_state": {"method": "r²SCAN+rVV10", "program": "dft", "energy_above_hull_meV_per_atom": 24, "magnetic_order": "ferromagnetic", "kind_of_order_is_decided_in_this_method": false}, "notes_on_the_results": {"notes": ["Every transition is moved up by 1.58 eV, which makes the least direct gap 2.33 eV, as in HSE06. The band gap in HSE06 is 2.29 eV, and without phonons nothing is absorbed between the two.", "The transition across r²SCAN+rVV10's least direct gap, at Γ, is forbidden or nearly so: its Kane energy 2|p|²/m is under 0.01 eV. The first transition at that point whose mean Kane energy is 1 eV or more lies 2.98 eV higher.", "The polarisations' onsets lie close together: their spread, from where one reaches 1 per μm to where all do, is 0.04 eV.", "Up to 9 eV, the mean ε₂, smoothed by 0.1 eV, has 5 peaks, of which the lowest in energy and the most prominent are 0.52 at 2.5 eV, 0.80 at 3.6 eV, 1.3 at 5.3 eV and 0.97 at 6.1 eV.", "The mean index doesn't rise from 656 nm to 486, where it is 1.72 and 1.71, so it has no Abbe number.", "Sunlight (AM1.5G) offers 9.1 mA/cm² above the band gap of 2.29 eV, of which a film 500 nm thick on a mirror, with no reflection at its front, absorbs 7.0. With only the radiative loss of a perfect absorber with that gap, a film's efficiency would be 12.7%. That is as uncertain as the absorption near the edge.", "The shift exceeds the gap that it corrects, so the strength of the absorption near the edge is uncertain. Where that absorption is strong, the index is uncertain too, even at long wavelengths. In a magnet one shift for all transitions is crude, and those within an ion's own shell, which colour many such crystals, are missing.", "The remaining notes are on the crystal's structure and ground state.", "The crystal's relaxation began in space group I4/mcm with 18 atoms in the primitive cell, and didn't keep that symmetry.", "The magnetic order is undecided, since the lowest states are too close to rank with confidence."]}, "run_times": {"this_property": ["HSE06 single point with band energies (18 atoms, 16 k-points, bands at 5 k-points, spin-polarised): 1.8 min on 16 vCPUs (Intel Xeon).", "r²SCAN+rVV10 single point with independent-particle optics (18 atoms, 72 k-points, 36-point k-mesh for the optics, 185 bands, k·p interpolation between the k-points, spin-polarised): 57 s on 16 vCPUs (Intel Xeon).", "r²SCAN+rVV10 single point with independent-particle optics (18 atoms, 72 k-points, 1 k-point for the optics, 30 empty bands, spin-polarised): 99 s on 16 vCPUs (Intel Xeon).", "Together these used 71 vCPU-minutes."]}}